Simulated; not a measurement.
{"material": "amorphous Ge₁₄Te₇₃Se₁₃", "nominal_atomic_percent": {"Ge": 14.0, "Se": 13.0, "Te": 73.0}, "how_its_cells_were_made": "A learned potential (a NEP) cooled 6 melts of about 100 atoms (starting temperature 1200 K) at 0.7 K/ps, under 0.3 GPa, and another, PET-MAD, annealed them. VASP, in r²SCAN+rVV10 without spin, then relaxed each glass's atoms and volume at 0 K. The melts were cooled under a load, which was chosen to bring six trial glasses near their measured densities. So fast a quench leaves more disorder than a real glass has, and the composition may really crystallise or unmix.", "cell": "Number 5 of 6. One cell's values scatter about the glass's.", "atoms_in_the_cell": {"Ge": 14, "Se": 13, "Te": 73}, "structure": {"method": "A learned potential's quench, last relaxed in r²SCAN+rVV10 by our DFT code.", "cubic_cell_side_angstrom": 15.179, "positions_angstrom": {"Ge": [[9.05, 2.69, 3.91], [7.77, 4.09, 6.73], [4.82, 6.48, 15.16], [4.64, 9.83, 14.49], [13.95, 2.69, 9.0], [11.29, 7.13, 0.01], [3.05, 6.26, 3.23], [6.12, 7.72, 1.69], [3.01, 0.22, 12.84], [8.13, 5.14, 0.35], [4.4, 4.88, 6.19], [1.46, 14.53, 3.14], [13.57, 5.98, 1.51], [14.22, 1.95, 5.55]], "Se": [[9.95, 4.13, 5.77], [4.05, 4.23, 3.92], [7.83, 6.24, 2.44], [4.36, 2.83, 7.46], [11.26, 5.98, 2.11], [6.02, 4.51, 14.61], [14.59, 0.4, 8.86], [14.74, 3.8, 7.02], [14.37, 12.1, 1.5], [6.52, 6.03, 6.25], [4.6, 1.95, 13.08], [13.21, 5.91, 14.32], [4.74, 7.81, 13.21]], "Te": [[7.46, 14.14, 12.92], [1.02, 6.9, 4.74], [9.73, 7.36, 5.26], [1.48, 1.51, 4.75], [9.85, 11.63, 7.29], [4.08, 11.57, 12.63], [12.11, 2.62, 12.34], [9.28, 2.8, 0.62], [0.02, 12.98, 5.21], [0.95, 13.08, 10.8], [6.79, 11.7, 11.9], [4.14, 4.19, 11.49], [4.63, 13.71, 5.73], [6.25, 0.57, 10.9], [6.87, 2.01, 5.43], [6.9, 9.97, 0.61], [2.3, 14.25, 7.01], [2.67, 9.96, 1.03], [0.27, 9.68, 8.2], [14.85, 8.78, 13.54], [14.78, 14.61, 1.16], [12.68, 2.42, 3.49], [9.41, 2.07, 13.1], [12.96, 10.86, 7.52], [8.86, 0.8, 7.65], [11.41, 3.2, 9.3], [12.75, 1.91, 15.08], [3.64, 14.36, 10.53], [2.14, 11.68, 8.69], [0.49, 0.69, 12.59], [12.92, 12.29, 3.6], [7.26, 10.56, 4.52], [14.46, 8.37, 2.15], [3.69, 12.36, 3.41], [6.15, 1.48, 1.52], [11.85, 8.2, 8.79], [7.14, 14.52, 2.94], [9.16, 6.75, 13.77], [12.08, 9.63, 0.46], [15.08, 3.75, 11.14], [11.87, 13.15, 13.57], [2.46, 5.73, 0.73], [4.79, 9.27, 9.93], [12.88, 0.14, 6.87], [11.41, 9.19, 11.37], [0.26, 2.55, 15.09], [4.78, 6.53, 9.59], [14.8, 6.41, 10.17], [7.88, 3.78, 9.34], [2.67, 3.31, 9.36], [2.74, 6.72, 7.01], [12.38, 6.76, 5.76], [3.66, 13.83, 14.88], [1.79, 10.83, 4.71], [3.42, 0.87, 1.44], [8.6, 9.3, 8.19], [11.09, 14.51, 1.0], [1.51, 7.39, 11.91], [10.7, 0.52, 4.31], [13.23, 9.28, 4.77], [4.62, 8.32, 3.69], [6.0, 9.84, 7.4], [7.06, 14.17, 8.66], [15.11, 4.14, 2.48], [10.12, 11.1, 14.03], [9.9, 12.71, 10.0], [7.81, 6.43, 10.09], [10.8, 6.38, 10.73], [12.48, 11.98, 10.71], [10.74, 0.36, 9.76], [9.95, 9.99, 4.31], [8.69, 13.05, 1.07], [1.12, 11.04, 14.11]]}}, "density": {"method": "The volume that VASP's r²SCAN+rVV10 gave after the learned potential's quench.", "known_error": "It was about 4% under the measured density in 32 chalcogenide glasses and films.", "g_per_cm3": 5.39}, "thermal_conductivity": {"method": "Calculated by the harmonic theory of Allen and Feldman, in r²SCAN+rVV10 without spin, by our plane-wave PAW DFT code. That relaxed the cell's atoms again at its volume, to 0.003 eV/Å, and found its force constants by perturbation theory, at 300 eV and Γ. They were interpolated to 4×4×4 wavevectors. The long-ranged forces of the Born charges are left out in this cell, where the filled and empty levels at that k-point, which may be a defect's, lie within 0.5 eV, and the levels there are smeared by 0.05 eV. A mode's diffusivity sums its couplings to the others by the heat flux, and we gave that sum's delta function a Gaussian's standard deviation of 0.28 meV, which is four spacings of the lower half of the modes. The modes have Bose–Einstein statistics, and the structure is frozen at every temperature. Anharmonicity, the long free paths of sound waves, any electrons' heat and a film's interfaces are left out.", "known_error": "It usually reads low, and it failed its check on changes. For about 35 chalcogenide glasses and films at room temperature, it gave a median of about 0.75 of the measured value, and 0.6 to 1.15 for eight in ten. Most bulk selenides read about 0.7, as did Ge₂Sb₂Te₅, the best-measured film, while one laboratory's films and two Te-rich glasses mostly read high. It followed the changes among bulk Ge–Ga–Se glasses, but among like tellurides it did worse than assuming none. Other temperatures are unchecked, and many such glasses soften or crystallise below 600 K.", "at_300_k_w_per_m_k": 0.131, "along_x_y_and_z_at_300_k_w_per_m_k": [0.137, 0.121, 0.135], "by_temperature_w_per_m_k": {"100 K": 0.124, "150 K": 0.128, "200 K": 0.13, "250 K": 0.13, "300 K": 0.131, "400 K": 0.131, "500 K": 0.131, "600 K": 0.131}}, "run_times": ["r²SCAN+rVV10 relaxation, perturbation theory and Allen–Feldman sums in our DFT code (100 atoms): 3,312 s on 16 vCPUs (AMD EPYC)."]}